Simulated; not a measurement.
{"formula": "Tl2MnGeTe4", "space_group": "I-42m", "property": "band gap and magnetic moments under pressure", "method": {"name": "r²SCAN+rVV10, from cells of slightly less and more volume with the shape and atoms relaxed, at 0 K", "program": "dft", "known_error": "In our tests of r²SCAN on nine mostly stiff crystals without moments, the gap's dE/d ln V was on average 1.0 eV from the measured one and its dE/dP 7 meV per GPa, though a soft crystal's error per GPa can be many times that, and those tests say nothing of a magnet's slopes."}, "notes": ["The slopes leave out spin–orbit coupling, which can change them.", "The remaining notes are on the crystal's structure and ground state.", "Without a U, the gap in r²SCAN+rVV10 of a compound with moments on an open d shell can be several times too narrow.", "With spin–orbit coupling a gap in r²SCAN+rVV10 is usually too narrow, so it needn't be nearer the real one than the gap without.", "r²SCAN+rVV10 can choose the wrong magnetic order, or give one to a crystal that really has none."], "caution": "The crystal's structure or ground state is in some doubt; see the notes after the results.", "values": {"gap_slope_with_pressure_meV_per_GPa": -160, "gap_slope_with_log_volume_eV": 4.38, "least_direct_gap_slope_with_log_volume_eV": 4.18, "log_moment_slope_with_log_volume": 0.08, "hydrostatic_bulk_modulus_GPa": 27.3}, "structure": {"cell": {"a": 8.46, "c": 6.931}, "sites": [["Tl", "4c", 0, 0.5, 0], ["Mn", "2a", 0, 0, 0], ["Ge", "2b", 0, 0, 0.5], ["Te", "8i", 0.1711, 0.1711, 0.265]], "relaxed_in": "r²SCAN+rVV10", "starting_structure": "a measured one from the Crystallography Open Database"}, "ground_state": {"method": "r²SCAN+rVV10", "program": "dft", "energy_above_hull_meV_per_atom": 0, "band_gap_eV": 0.54, "band_gap_with_spin_orbit_eV": 0.43, "magnetic_order": "antiferromagnetic"}, "notes_on_the_results": {"notes": ["With 2% less and more volume (steps of 0.02 in ln V), and the shape and atoms relaxed, in the same magnetic order, the pressure changes by +0.58 and −0.52 GPa, which is a bulk modulus of 27.3 GPa. Each 1% of volume changes a by 0.39% and c by 0.21%.", "The r²SCAN+rVV10 gap changes by −89 meV when squeezed and by +86 meV when stretched, so dE/d ln V is 4.38 eV and dE/dP is −160.4 meV per GPa.", "The least direct gap changes by −85 meV when squeezed and by +82 meV when stretched, so its dE/d ln V is 4.18 eV and its dE/dP is −153.0 meV per GPa.", "The integral of the spin density's size, which is 0.62 μB per atom, changes by −0.17% when squeezed and by +0.16% when stretched, so d ln m/d ln V is 0.08.", "The remaining notes are on the crystal's structure and ground state.", "A non-collinear magnetic order, of which none was calculated, is likely to be lower.", "In its magnetic order, a distortion shifts atoms by up to 0.02 Å, which is averaged out in the structure that is given."]}, "run_times": {"this_property": ["r²SCAN+rVV10 relaxation in a fixed cell, 7 runs (16 atoms, 96 k-points, spin-polarised): from 41 s (2 steps) to 75 s (3 steps) on 16 vCPUs (AMD EPYC), summing to 6.9 min.", "r²SCAN+rVV10 single point with band energies, 3 runs (16 atoms, 96 k-points, bands at 48 k-points, spin-polarised): 54 to 81 s each on 16 vCPUs, summing to 3.2 min.", "Together these used 2.7 vCPU-hours."]}}